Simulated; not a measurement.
{"formula": "LiBaDyTe3", "space_group": "Cmcm", "property": "relaxed structure and formation energy", "method": {"name": "r²SCAN+rVV10", "program": "our DFT code"}, "notes": ["A learned potential took the relaxation's first steps, and DFT finished it. No distortion of lower symmetry was looked for, except any that an order of spins or orbitals brings, so the crystal may be unstable against one.", "The values with spin–orbit coupling rest on a further run, with no atom moved. All the others leave it out. In our tests on six compounds, our DFT code and VASP differed by 0.01 eV per atom on average in the coupling's effect on the formation energy.", "The hull is built from a list of measured and predicted phases of these elements, in the same method. Most of those were relaxed by a learned potential and then loosely by DFT, which in a few left the potential's cell as it was.", "A label such as Te1 counts that element's sites, in the structure's order.", "Our list of phases has no other structure of this formula, so none was compared.", "Dy is calculated as trivalent, with its 4f electrons held in the core, so their moment and levels are left out. Its PAW file is pslibrary's, regenerated with an added f projector that was set by agreement with VASP.", "Holding 4f in the core leaves false steps in formation energy from one lanthanide to the next. The energy above the hull mostly cancels these steps. A frozen 4f shell overstates the lanthanides' contraction. In our r²SCAN tests against measured cells, insulators' volumes were typically 2% too large with Pr or Nd and 1 to 2% too small with Dy to Tm, against 0.5% too large with Y, La or Lu.", "Without spin–orbit coupling, a narrow gap in r²SCAN+rVV10 of a compound of Sb, Te, Hg or Tl can be too wide as well as too narrow.", "With spin–orbit coupling a gap in r²SCAN+rVV10 is usually too narrow, so it needn't be nearer the real one than the gap without.", "Its values with spin–orbit coupling are our DFT code's without it, plus the changes that VASP finds in r²SCAN, since our DFT code can't add it with our PAW files that hold 4f electrons in the core."], "structure": {"cell": {"a": 4.516, "b": 14.844, "c": 11.401}, "sites": [["Li", "4c", 0, 0.4712, 0.25], ["Ba", "4c", 0, 0.75, 0.25], ["Dy", "4a", 0, 0, 0], ["Te", "4c", 0, 0.0732, 0.25], ["Te", "8f", 0, 0.3634, 0.0562]], "relaxed_in": "r²SCAN+rVV10", "before_relaxation": {"source": "a calculated one, made by putting other elements into a structure from the Materials Project or the Crystallography Open Database and relaxing it with the learned potential PET-OMat", "space_group": "Cmcm", "cell": {"a": 4.532, "b": 15.128, "c": 11.539}, "sites": [["Li", "4c", 0, 0.4724, 0.25], ["Ba", "4c", 0, 0.7508, 0.25], ["Dy", "4a", 0, 0, 0], ["Te", "4c", 0, 0.0732, 0.25], ["Te", "8f", 0, 0.3652, 0.0578]]}}, "values": {"formation_energy_eV_per_atom": -1.742, "energy_above_hull_meV_per_atom": 0, "band_gap_eV": 1.19, "gap_is_direct": false, "least_direct_gap_eV": 1.4, "density_g_per_cm3": 5.99, "volume_Å3_per_atom": 31.84, "magnetic_order_without_4f_moments": "none", "formation_energy_with_spin_orbit_eV_per_atom": -1.728, "band_gap_with_spin_orbit_eV": 0.93, "least_direct_gap_with_spin_orbit_eV": 1.26, "dimensions_of_bonding": 3, "is_polar": false, "nearest_neighbours_Å": {"Li–Te": 2.72, "Dy–Te": 3.05, "Ba–Te": 3.46}, "neighbours": {"Li": "4 Te (2 at 2.72 and 2 at 2.73 Å) [LiTe₄ tetrahedron]", "Ba": "8 Te (2 at 3.46, 4 at 3.58 and 2 at 3.88 Å)", "Dy": "6 Te (2 at 3.05 and 4 at 3.10 Å) [DyTe₆ octahedron, angles 87 to 93°]", "Te1": "2 Li at 2.72 Å (112° apart), 2 Dy at 3.05 Å and 2 Ba at 3.46 Å", "Te2": "1 Li at 2.73 Å, 2 Dy at 3.10 Å and 3 Ba (2 at 3.58 and 1 at 3.88 Å)"}, "shortest_distances_of_other_pairs_Å": {"Li–Dy": 3.66, "Li–Ba": 3.98}, "lowest_mixture_of_other_formulas": [{"formula": "LiDyTe2", "space_group": "R-3m", "share_of_atoms": 0.667, "formation_energy_eV_per_atom": -1.525, "structure_is_by_analogy": true}, {"formula": "BaTe", "space_group": "Fm-3m", "share_of_atoms": 0.333, "formation_energy_eV_per_atom": -2.114, "structure_is_from": "the Materials Project"}], "energy_above_that_mixture_meV_per_atom": -20}, "notes_on_the_results": {"notes": ["Through its 4 Te, Li shares edges with 3 Ba and 4 Dy, and corners with 2 Li (Li–Te–Li 112°) and 4 Ba. Through its 8 Te, Ba shares faces with 2 Ba, edges with 3 Li, 4 Ba and 6 Dy, and corners with 4 Li and 4 Dy. Through its 6 Te, Dy shares edges with 4 Li, 6 Ba and 2 Dy, and corners with 4 Ba and 2 Dy (Dy–Te–Dy 138°).", "The formation energy is relative to bcc Li, bcc Ba, hcp Dy (taken without spin, though weak 5d moments would lower that metal by about 20 meV per atom in r²SCAN with 4f frozen) and trigonal Te.", "The relaxed crystal is itself among the listed phases, one from Alexandria.", "No moments survive from a start with parallel spins.", "The band gap is indirect, from Γ to the zone-boundary point k = (0, 1, 0). The least direct gap lies at the zone-boundary point k = (0, 1, 0). Here k is in the reciprocal axes of the conventional cell.", "In VASP's r²SCAN, the gap with spin–orbit coupling is 0.97 eV, against 1.23 eV without it. Its band edges weren't searched for again with spin–orbit coupling, so its gap with that may be too wide."], "on_the_method": {"known_error": "On compounds with a large volume per atom in our tests, it missed measured formation enthalpies by 0.06 eV per atom and volumes by 1.7% on average. Its competing phases and elements may have used any of our builds. Put on one zero, their energies agreed within 0.13 meV per atom in nine of ten, but about one magnetic run in fifty ended in another state."}}, "run_times": {"relaxation_and_ground_state": ["The learned potential PET-OMat, first guess at the structure, which DFT may not use (12 atoms): 7 s on 4 vCPUs (Intel Xeon).", "Our DFT code, r²SCAN+rVV10 single point, 2 runs (12 atoms): 46 s (24 k-points, spin-polarised) and 50 s (120 k-points) on 4 vCPUs (Intel Xeon).", "Our DFT code, r²SCAN+rVV10 relaxation (12 atoms, 24 k-points, 5 steps): 29 s on 4 vCPUs (Intel Xeon).", "Our DFT code, r²SCAN+rVV10 single point with band energies (12 atoms, 24 k-points, bands at 49 k-points): 13 s on 16 vCPUs (Intel Xeon).", "Our DFT code, r²SCAN+rVV10 single point with band energies (12 atoms, 24 k-points, bands at 8 k-points): 28 s on 4 vCPUs (Intel Xeon)."]}}